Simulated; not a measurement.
{"formula": "Na2ScPaTe4", "space_group": "P2/m", "property": "altermagnetism and spin splitting", "method": {"name": "r²SCAN+rVV10", "program": "dft", "known_error": "Its classing of a given order agreed with a second analysis for all 137 antiferromagnets in our tests, so it is as sure as the calculated order and structure."}, "notes": ["These values belong to the calculated collinear order, which may well not be the real one, and another order would have others.", "The values leave out spin–orbit coupling.", "The remaining notes are on the crystal's structure and ground state.", "Few compounds of Pa have been made, so a missing competing phase is likelier than usual.", "A partly filled 5f shell has several states in r²SCAN, and a calculation can end in one that is up to 0.1 eV per atom above the lowest, with another gap and another ranking of the magnetic orders. In our tests, r²SCAN's volumes for metals with moments on uranium, plutonium or americium ran from 6% too small to 15% too large.", "DFT can miss strong correlation in the 5f bands of protactinium, so the real states at the Fermi level may be quite different.", "r²SCAN+rVV10 can give a metal moments that are too large, or that the real one lacks, and can choose the wrong order."], "caution": "The crystal's structure or ground state is in some doubt; see the notes after the results.", "values": {"is_altermagnet": false, "largest_spin_moment_within_a_sphere_μB": 1.33}, "structure": {"cell": {"a": 7.491, "b": 4.253, "c": 7.922, "beta": 107.75}, "sites": [["Na", "1a", 0, 0, 0], ["Na", "1e", 0.5, 0.5, 0], ["Sc", "1f", 0, 0.5, 0.5], ["Pa", "1g", 0.5, 0, 0.5], ["Te", "2m", 0.2306, 0, 0.7284], ["Te", "2n", 0.2403, 0.5, 0.2605]], "relaxed_in": "r²SCAN+rVV10", "starting_structure": "a calculated one from the Alexandria database"}, "ground_state": {"method": "r²SCAN+rVV10", "program": "dft", "energy_above_hull_meV_per_atom": 23, "magnetic_order": "antiferromagnetic"}, "notes_on_the_results": {"notes": ["In the calculated order, spins are parallel out to 7.49 Å, and opposed in all of the Pa–Pa pairs at 7.92 Å and in none at 8.51 Å. The real crystal's pattern can be another.", "It isn't an altermagnet, since a translation takes one spin's atoms to the other's, which makes the two spins' bands the same at every k-point. None of the orders that were searched is one.", "The remaining notes are on the crystal's structure and ground state.", "The moments on protactinium are the spins alone, without the orbital moment, which opposes the spin and is usually as large or larger. The real moments on protactinium, and their order, may be quite different, and in many such metals they vanish.", "Spin–orbit coupling takes the ground state's density of states at the Fermi level from 0.32 to 0.40 per eV per atom."]}}